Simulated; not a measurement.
{"formula": "Fe4Pd15Cu", "space_group": "P4/mmm", "property": "electric field gradients and quadrupole couplings", "method": {"name": "r²SCAN", "program": "our DFT code", "known_error": "In our tests on 74 crystals, none a known magnet or with a U, 83 quadrupole couplings lay typically 10% from the measured ones, but small ones can be far off, and in four salts with nearly degenerate d orbitals Fe's Mössbauer splittings were mostly 1.6 to 3 times too large."}, "notes": ["The gradients are for atoms at rest. Vzz is the tensor's principal value of largest size. A coupling is the size of eQVzz/h, for the isotope's tabulated quadrupole moment Q (Stone, IAEA, INDC(NDS)-0833, 2021). A site's number counts its element's sites in the structure's order.", "The gradients are those of the magnetic state, whose order, uneven filling of the orbitals or slight distortion can give a site a gradient or an asymmetry that the structure's symmetry forbids. Where it makes a site's atoms differ, the largest is given. An NQR line leaves out the hyperfine field of that order, which would split it.", "The remaining notes are on the crystal's structure and ground state.", "r²SCAN puts the magnetic metals Cr, Fe and Co too low in energy beside many of their compounds, so one that has been made can seem unstable, most of all where that element is among its competing phases.", "r²SCAN can give a metal moments that are too large, or that the real one lacks, and can choose the wrong order."], "caution": "Some of these results are doubtful; see the notes after them.", "values": {"sites": {"Fe1": {"Vzz_1e21_V_per_m2": -0.32, "asymmetry": 0.0}, "Fe2": {"Vzz_1e21_V_per_m2": -0.05, "asymmetry": 0.0}, "Pd1": {"Vzz_1e21_V_per_m2": null}, "Pd2": {"Vzz_1e21_V_per_m2": -2.85, "asymmetry": 0.14, "isotope": "105Pd", "quadrupole_coupling_size_MHz": 45.4, "highest_NQR_line_MHz": 13.6}, "Pd3": {"Vzz_1e21_V_per_m2": -2.89, "asymmetry": 0.0, "isotope": "105Pd", "quadrupole_coupling_size_MHz": 46.2, "highest_NQR_line_MHz": 13.8}, "Pd4": {"Vzz_1e21_V_per_m2": -2.84, "asymmetry": 0.0, "isotope": "105Pd", "quadrupole_coupling_size_MHz": 45.3, "highest_NQR_line_MHz": 13.6}, "Pd5": {"Vzz_1e21_V_per_m2": -1.81, "asymmetry": 0.56, "isotope": "105Pd", "quadrupole_coupling_size_MHz": 28.9, "highest_NQR_line_MHz": 8.21}, "Pd6": {"Vzz_1e21_V_per_m2": -2.62, "asymmetry": 0.06, "isotope": "105Pd", "quadrupole_coupling_size_MHz": 41.9, "highest_NQR_line_MHz": 12.6}, "Cu": {"Vzz_1e21_V_per_m2": 0.43, "asymmetry": 0.0, "Vzz_axis": "along c", "isotope": "63Cu", "quadrupole_coupling_size_MHz": 2.3, "highest_NQR_line_MHz": 1.15}}}, "structure": {"cell": {"a": 3.858, "c": 19.266}, "sites": [["Fe", "2g", 0, 0, 0.1969], ["Fe", "2g", 0, 0, 0.3996], ["Pd", "1c", 0.5, 0.5, 0], ["Pd", "2e", 0, 0.5, 0.5], ["Pd", "2h", 0.5, 0.5, 0.2003], ["Pd", "2h", 0.5, 0.5, 0.3999], ["Pd", "4i", 0, 0.5, 0.1008], ["Pd", "4i", 0, 0.5, 0.2999], ["Cu", "1a", 0, 0, 0]], "relaxed_in": "r²SCAN", "starting_structure": "a calculated one from the Alexandria database"}, "ground_state": {"method": "r²SCAN", "program": "our DFT code", "energy_above_hull_meV_per_atom": 18, "magnetic_order": "ferromagnetic"}, "notes_on_the_results": {"notes": ["In 10²¹ V/m², Vzz comes out as +0.03 (asymmetry 0.00) at Pd1. That isn't given as a value, since it changes much with the k-points.", "By Löwdin's projections, Cu's d orbitals hold 9.76 electrons, and dxy + dx²−y² − (dxz + dyz)/2 − dz² is 0.00, with z along the axis of Vzz. These counts move charge from anions to cations, so they compare only between sites with like neighbours, and to about 0.03 electron. A positive imbalance makes Vzz more positive, but uneven p orbitals, which aren't counted, often outweigh it.", "The gradient at Pd2, Pd3, Pd4, Pd5 and Pd6 is what is left of large parts that cancel. In our repeats of gradients over 0.3 × 10²¹ V/m² that passed our other checks, our DFT code's and VASP's sizes differed by over a quarter at 3 of 36 sites of Pd and 12 of 55 of Pt.", "At Fe1, Fe2, Pd2, Pd3, Pd4, Pd5 and Pd6, a coarser mesh of k-points may change the gradient by up to a quarter, or by 0.04 × 10²¹ V/m² where it is small."]}, "run_times": {"this_property": ["Our DFT code, r²SCAN single point with electric field gradients, 2 runs (20 atoms, spin-polarised): 1.7 min (324 k-points) and 2.5 min (676 k-points) on 16 vCPUs (Intel Xeon).", "Our DFT code, r²SCAN single point (20 atoms, 784 k-points, spin-polarised): 3.8 min on 16 vCPUs (Intel Xeon).", "Together these used 2.1 vCPU-hours."]}}